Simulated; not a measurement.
{"formula": "Cs4La3YO8", "space_group": "R-3m", "property": "orbital make-up of the electronic states", "method": {"name": "r²SCAN, with Löwdin's projections of the states", "program": "our DFT code", "known_error": "In our tests on 61 crystals, our DFT code and VASP agreed within 0.05 eV on a centre and 1 point on a share nine times in ten, but another choice of orbitals often changes a share by 10 to 60% of itself, and typically moves a centre by 0.1 eV, or by 0.3 for an early metal's d and 0.7 for a metal's p."}, "notes": ["Our DFT code projects the states on free atoms' orbitals, made orthogonal by Löwdin's method, and our own script averages over energy, so counts and shares are approximate.", "A shell's centre is the mean energy of the middle 80% of its filled states, over all its element's atoms, and its marks are the means around their 10% and 90% points. Its count includes its share of the bonds, so a formally empty shell has one too.", "What a shell has below the lowest energy that is counted, as in the 2s bands of N, O and F, is left out, so its count can be short.", "Energies are from the valence-band top, and states are counted down to −12 eV, or −17 for Cs 5p. A shell may have gaps between its marks, so its centre is a mean and needn't be a level. Weight in a distant band can pull a mark far out, and the centre too.", "The shares of the highest filled and the lowest empty state are means over any states that are degenerate with them. Those within 0.3 eV can differ, since a flatter band nearby can outweigh that state.", "The empty d shell of Cs isn't projected on, so the other atoms' shares take in part of that weight.", "The d shells of La and Y are wide enough to take in part of the neighbours' states, so their weight in the filled states can be too high.", "The f shell of La is empty in the free atom, so its count is mixed in from other states, and its weight in the filled states depends much on the projection.", "These states are calculated without spin–orbit coupling, which would split Cs 5p.", "The remaining notes are on the crystal's structure and ground state.", "The gap in r²SCAN is typically 20 to 30% too narrow, by our tests."], "caution": "Some of these results are doubtful; see the notes after them.", "values": {"filled_shells": {"Cs 5p": {"electrons_per_atom": 5.9, "centre_eV": -8.02, "lower_mark_eV": -9.2, "upper_mark_eV": -7.3}, "La 5d": {"electrons_per_atom": 1.2, "centre_eV": -1.48, "lower_mark_eV": -2.8, "upper_mark_eV": -0.6}, "La 4f": {"electrons_per_atom": 0.2, "centre_eV": -0.62, "lower_mark_eV": -1.6, "upper_mark_eV": -0.2}, "Y 4d": {"electrons_per_atom": 1.2, "centre_eV": -1.35, "lower_mark_eV": -2.3, "upper_mark_eV": -0.5}, "O 2p": {"electrons_per_atom": 5.0, "centre_eV": -0.97, "lower_mark_eV": -1.8, "upper_mark_eV": -0.2}}, "shares_within_0.3_eV_of_the_valence_band_top_percent": {"O 2p": 89, "La 4f": 2, "La 5d": 1, "Y 4d": 1, "the rest": 6}, "shares_within_0.3_eV_of_the_conduction_band_bottom_percent": {"La 5d": 31, "O 2p": 3, "Y 4d": 3, "La 4f": 1, "the rest": 63}, "shares_of_the_highest_filled_state_percent": {"O 2p": 91, "La 4f": 2, "the rest": 7}, "shares_of_the_lowest_empty_state_percent": {"La 5d": 34, "O 2p": 3, "Y 4d": 2, "the rest": 61}}, "structure": {"cell": {"a": 7.419, "c": 20.657}, "sites": [["Cs", "3a", 0, 0, 0], ["Cs", "9e", 0.5, 0, 0], ["La", "9d", 0.5, 0, 0.5], ["Y", "3b", 0, 0, 0.5], ["O", "6c", 0, 0, 0.2235], ["O", "18h", 0.16, 0.84, 0.5562]], "relaxed_in": "r²SCAN", "starting_structure": "a calculated one from the Alexandria database"}, "ground_state": {"method": "r²SCAN", "program": "our DFT code", "energy_above_hull_meV_per_atom": 14, "magnetic_order": "none"}, "notes_on_the_results": {"notes": ["The highest energy at which Cs 5p holds most of the states is −6.98 eV, and the next band begins 4.50 eV above that.", "The rest of the states lies in shells that aren't named, such as most elements' outer s, or in no orbital, as between the atoms. At the conduction-band bottom it is so large that the named shells are a poor description. Most metals' empty p shells aren't projected on, so their neighbours' counts and shares take in part of that weight."]}, "run_times": {"this_property": ["Our DFT code, r²SCAN single point with density of states (16 atoms, 4×4×4 k-mesh, 9×9×9 k-mesh for the density of states): 23 s on 16 vCPUs (Intel Xeon)."]}}